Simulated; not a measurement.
{"formula": "Cs2SnI5Br", "space_group": "I4mm", "property": "refractive index and optical absorption", "method": {"name": "r²SCAN+rVV10 by independent particles, moved to HSE06's gap, without excitons, local fields, phonons or spin–orbit coupling", "program": "dft", "known_error": "In our tests on 54 crystals with direct gaps over 1.2 eV, it missed the refractive index measured below the gap by 3% on average, while Abbe numbers were about a quarter too high, and absorption near the edge was often only half the measured."}, "notes": ["The onsets share the error of HSE06's gap. In our tests on 31 oxides and halides of Zn, Cd, Ga, In, Ge, Sn or Sb, HSE06's gap was nearly always narrower than the measured one, by 0.55 eV on average."], "caution": "Some of these results are doubtful; see the notes after them.", "values": {"refractive_index_at_long_wavelengths": 2.14, "electronic_permittivity": 4.6, "refractive_index_at_589_nm": 2.21, "refractive_index_at_589_nm_by_polarisation": {"across c": 2.24, "along c": 2.15}, "birefringence_at_long_wavelengths": 0.048, "birefringence_at_589_nm": 0.092, "abbe_number": null, "onset_of_direct_absorption_at_1_per_μm_eV": 1.38, "onset_above_band_gap_eV": 0.5, "onset_of_direct_absorption_at_10_per_μm_eV": 4.67, "direct_absorption_at_589_nm_per_μm": 6.7, "efficiency_of_an_ideal_solar_cell_0.5_μm_thick_by_direct_absorption_percent": 20.5}, "structure": {"cell": {"a": 8.16, "c": 11.427}, "sites": [["Cs", "4b", 0, 0.5, 0], ["Sn", "2a", 0, 0, 0.2482], ["I", "2a", 0, 0, 0.4995], ["I", "8c", 0.2485, 0.2485, 0.2492], ["Br", "2a", 0, 0, 0.0166]], "relaxed_in": "r²SCAN+rVV10", "starting_structure": "a calculated one from the Alexandria database"}, "ground_state": {"method": "r²SCAN+rVV10", "program": "dft", "energy_above_hull_meV_per_atom": 6, "magnetic_order": "none"}, "notes_on_the_results": {"notes": ["Every transition is moved up by 0.52 eV, which makes the least direct gap 0.88 eV, as in HSE06. That is also its band gap.", "The transition across r²SCAN+rVV10's least direct gap, at Γ, is forbidden or nearly so: its Kane energy 2|p|²/m is under 0.01 eV. The first transition at that point whose mean Kane energy is 1 eV or more lies 0.58 eV higher.", "Direct absorption that is under 1 per μm, but can still matter in a thick piece, begins at the least direct gap of 0.88 eV.", "Some polarisation reaches 1 per μm at 1.35 eV, and at 1.45 eV all of them do, a spread of 0.10 eV. By axis, it is first reached at 1.45 eV across c and 1.35 eV along c.", "Up to 8 eV, the mean ε₂, smoothed by 0.1 eV, has peaks of 1.6 at 2.3 eV, 4.5 at 5.2 eV and 6.9 at 7.4 eV.", "Light of 589 nm lies above the direct gap, so the index there is the real part of a complex one, which we haven't tested and which can change fast with the wavelength. The mean index doesn't rise from 656 nm to 486, where it is 2.23 and 1.98, so it has no Abbe number.", "Sunlight (AM1.5G) offers 52.1 mA/cm² above the band gap of 0.88 eV, of which a film 500 nm thick on a mirror, with no reflection at its front, absorbs 37.9. With only the radiative loss of a perfect absorber with that gap, a film's efficiency would be 20.5%. That is as uncertain as the absorption near the edge.", "The shift exceeds the gap that it corrects, so the strength of the absorption near the edge is uncertain. If p, d or f levels of I form a band edge, spin–orbit coupling mixes them, which can brighten a weak or forbidden transition, though not one that parity forbids, and can shrink the spread between polarisations.", "Spin–orbit coupling, which is left out, narrows the least direct gap by 0.13 eV, and may move the onsets by as much.", "The remaining notes are on the crystal's structure and ground state.", "In r²SCAN+rVV10, a gap as narrow as this crystal's is often half the real one, or less."]}, "run_times": {"this_property": ["HSE06 single point with band energies (9 atoms, 75 k-points, bands at 4 k-points): 77 s on 16 vCPUs (Intel Xeon).", "r²SCAN+rVV10 single point with independent-particle optics (9 atoms, 5×5×5 k-mesh, 126 bands, k·p interpolation between the k-points): 1.8 min on 4 vCPUs (Intel Xeon).", "r²SCAN+rVV10 single point with independent-particle optics (9 atoms, 5×5×5 k-mesh, 1 k-point for the optics, 14 empty bands): 64 s on 4 vCPUs (Intel Xeon).", "Together these used 32 vCPU-minutes."]}}